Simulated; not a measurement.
{"formula": "SrPtCuAs2", "space_group": "P4/nmm", "property": "plasma frequency and Fermi velocity", "method": {"name": "r²SCAN", "program": "The DFT code and BoltzTraP2 26.3.1", "known_error": "In our tests on 28 metals, its plasma frequencies missed the measured ones by 13% in the median and were mostly too high, most of all in the magnets Fe and FeSn, at 1.7 and 2.6 times the measured."}, "notes": ["BoltzTraP2 interpolated the bands from 115 irreducible k-points. The sums over the Fermi surface are at 300 K, without spin–orbit coupling. The plasma frequency is Drude's, unscreened. All electrons are taken to have one mean free path λ, which isn't calculated. Correlations that make electrons heavier are left out."], "values": {"plasma_frequency_eV": 3.89, "rms_fermi_velocity_1e5_m_per_s": 6.8, "resistivity_times_mean_free_path_1e-16_ohm_m2": 23.0, "lowest_plasma_frequency_eV": 2.48, "highest_plasma_frequency_eV": 4.43, "resistivity_times_mean_free_path_along_best_axis_1e-16_ohm_m2": 18.3, "resistivity_times_mean_free_path_along_worst_axis_1e-16_ohm_m2": 46.9}, "structure": {"origin_choice": 2, "cell": {"a": 4.402, "c": 10.087}, "sites": [["Sr", "2c", 0.25, 0.25, 0.2469], ["Pt", "2c", 0.25, 0.25, 0.6207], ["Cu", "2a", 0.75, 0.25, 0], ["As", "2b", 0.75, 0.25, 0.5], ["As", "2c", 0.25, 0.25, 0.8716]], "relaxed_in": "r²SCAN", "starting_structure": "a calculated one from the Open Quantum Materials Database"}, "ground_state": {"method": "r²SCAN", "program": "dft", "energy_above_hull_meV_per_atom": 59, "magnetic_order": "none"}, "notes_on_the_results": {"notes": ["The plasma frequency is 4.43 eV in the ab plane and 2.48 along c, with a root mean square of 3.89. On their own k-mesh, these sums have 0.25 states per eV and atom at the Fermi level.", "The resistivity times λ is 18.3 × 10⁻¹⁶ Ω m² in the ab plane and 46.9 along c, with a harmonic mean of 23.0."]}, "run_times": {"this_property": ["r²SCAN single point with band energies (10 atoms, 256 k-points, bands at 50 k-points): 20 s on 4 vCPUs (AMD EPYC).", "r²SCAN single point with band energies, 2 runs (10 atoms, 256 k-points): 11 s (bands at 115 k-points) and 26 s (bands at 320 k-points) on 16 vCPUs (AMD EPYC).", "BoltzTraP2, band interpolation and Boltzmann transport, 2 runs (10 atoms, 5 bands): 7 s (50 irreducible k-points) and 7 s (115 irreducible k-points) on 4 vCPUs (AMD EPYC).", "Together these used 12 vCPU-minutes."]}}